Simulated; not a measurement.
{"formula": "CuNbF6", "space_group": "P-31c", "property": "electric field gradients and quadrupole couplings", "method": {"name": "r²SCAN", "program": "dft", "known_error": "In our tests on 74 crystals, 83 quadrupole couplings of various elements lay typically 10% from the measured ones, and within 25% four times in five, though small ones can be far off."}, "notes": ["The gradients are for atoms at rest. Vzz is the tensor's principal value of largest size. A coupling is the size of eQVzz/h, for the isotope's tabulated quadrupole moment Q (Stone, IAEA, INDC(NDS)-0833, 2021).", "The remaining notes are on the crystal's structure and ground state.", "r²SCAN puts Cu's and Ag's filled d levels too high, so such a compound's gap is typically 1 to 2 eV too narrow, and can close."], "values": {"sites": {"Cu": {"Vzz_1e21_V_per_m2": -0.015, "asymmetry": 0.0, "Vzz_axis": "along c", "isotope": "63Cu", "quadrupole_coupling_size_MHz": 0.078, "highest_NQR_line_MHz": 0.039}, "Nb": {"Vzz_1e21_V_per_m2": -0.32, "asymmetry": 0.0, "isotope": "93Nb", "quadrupole_coupling_size_MHz": 2.45, "highest_NQR_line_MHz": 0.408}, "F": {"Vzz_1e21_V_per_m2": 5.83, "asymmetry": 0.24}}}, "structure": {"cell": {"a": 5.087, "c": 9.7}, "sites": [["Cu", "2c", "1/3", "2/3", 0.25], ["Nb", "2b", 0, 0, 0], ["F", "12i", 0.0195, 0.3159, 0.1159]], "relaxed_in": "r²SCAN", "starting_structure": "a calculated one from the Alexandria database"}, "ground_state": {"method": "r²SCAN", "program": "dft", "energy_above_hull_meV_per_atom": 28, "magnetic_order": "none"}, "notes_on_the_results": {"notes": ["By Löwdin's projections, Cu's d orbitals hold 9.76 electrons, and dxy + dx²−y² − (dxz + dyz)/2 − dz² is +0.02, with z along the axis of Vzz. These counts move charge from anions to cations, so they compare only between sites with like neighbours, and to about 0.03 electron. A positive imbalance makes Vzz more positive, but uneven p orbitals, which aren't counted, often outweigh it."]}, "run_times": {"this_property": ["r²SCAN single point with electric field gradients (16 atoms, 256 k-points): 21 s on 4 vCPUs (AMD EPYC).", "r²SCAN single point (16 atoms, 256 k-points): 20 s on 4 vCPUs (AMD EPYC).", "Together these used 2.7 vCPU-minutes."]}}